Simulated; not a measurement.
{"formula": "Y3Fe7Si2", "space_group": "R-3m", "property": "magnetic ground state among collinear orders", "method": {"name": "r²SCAN", "program": "dft", "known_error": "On metals of V to Ni other than oxides and halides in our tests, it told rightly whether a magnet has a net moment or is an antiferromagnet in 82 of 96, made strong magnets' net moments 14% too large on average, and gave moments to 13 of 22 that have no magnetic order. Its competing phases and elements may have used any of our builds. Put on one zero, their energies agreed within 0.13 meV per atom in nine of ten, but about one magnetic run in fifty ended in another state."}, "notes": ["The moments are spins alone, and a site's is that within a sphere whose radius is about 0.4 of its atom's shortest bond.", "A label such as Y2 counts that element's sites, in the structure's order.", "r²SCAN puts the magnetic metals Cr, Fe and Co too low in energy beside many of their compounds, so one that has been made can seem unstable, most of all where that element is among its competing phases.", "Plain r²SCAN's moments in the antiferromagnetic metals that we tested were about right where the measured ones are large, but 1 to 2 μB too high where those are about 2 μB or less. Plain r²SCAN also gives moments, small or large, to many metals that have no magnetic order."], "caution": "Some of these results are doubtful; see the notes after them.", "values": {"magnetic_order": "antiferromagnetic", "kind_of_order_is_decided_in_this_method": true, "net_moment_μB_per_formula_unit": 0.0, "site_moments_μB": {"Y2": [0.46, -0.46], "Fe1": [2.71, -2.71], "Fe2": [2.45, -2.45]}, "list_of_orders": [{"order": "the ground state's order (spins opposed in none of the Fe2–Fe2 pairs at 2.56 Å, none of the Fe1–Fe2 pairs at 2.56 Å, none of the Fe2–Fe2 pairs at 2.62 Å and all at 3.85 Å)", "energy_meV_per_magnetic_atom": -27}, {"order": "parallel spins", "energy_meV_per_magnetic_atom": 0}, {"order": "spins opposed in none of the Fe2–Fe2 pairs at 2.56 Å, half of the Fe1–Fe2 pairs at 2.56 Å, none of the Fe2–Fe2 pairs at 2.62 Å and all at 3.85 Å", "energy_meV_per_magnetic_atom": 87}]}, "structure": {"cell": {"a": 5.2, "c": 23.882}, "sites": [["Y", "3a", 0, 0, 0], ["Y", "6c", 0, 0, 0.1418], ["Fe", "3b", 0, 0, 0.5], ["Fe", "18h", 0.1647, 0.8353, 0.4125], ["Si", "6c", 0, 0, 0.3317]], "relaxed_in": "r²SCAN", "starting_structure": "a calculated one from the Alexandria database"}, "ground_state": {"method": "r²SCAN", "program": "dft", "energy_above_hull_meV_per_atom": 93}, "notes_on_the_results": {"notes": ["By their coarse meshes of k-points, the list's energies can be several meV off.", "Spins are parallel out to 2.63 Å, and opposed in all of the Fe2–Fe2 pairs at 3.78 Å and in none at 4.44 Å. The spins form (001) layers 2.1 to 3.8 Å apart, three up and three down.", "This is the lowest state found from 20 collinear starts. The list's distances and energies, per Fe, are from rougher runs with fewer k-points, on the structure relaxed from parallel spins. With the two compared states relaxed and with the full k-points, this state lies 30 meV per Fe below parallel spins. The list leaves out further states, from +114 up."]}}